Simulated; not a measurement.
{"formula": "Li2CN2", "space_group": "I4/mmm", "property": "lattice thermal conductivity", "of": {"temperature_K": 600}, "method": {"name": "the phonons' Boltzmann equation with three-phonon, four-phonon and isotope scattering, and wave-like tunnelling between branches, on forces from r²SCAN", "program": "The DFT code, and phono3py 4.13, with our own scripts for the force constants, the four-phonon rates and the isotopes' scattering", "known_error": "In our test of r²SCAN near 300 K on 7 crystals with such strongly damped phonons, it was typically a factor of 1.4 from the measured value, and mostly too low. Our first tests had four-phonon rates from the quartic constants alone. With this record's method, on r²SCAN's or r²SCAN+rVV10's forces from the DFT code, 68 crystals' conductivities near 300 K lay a median of 12% above their measured values, and missed them by a factor of 1.3 on average. Most of those have no molecular ion."}, "notes": ["The conductivity is a mean over directions, for the perfect lattice as it is at 0 K, whether or not that survives to this temperature.", "The force constants were fitted to the forces in 102 randomly displaced supercells, with Born charges found by perturbation theory with r²SCAN.", "The strongest bonds set the cubic forces' share, which says little of a loosely held atom.", "The carriers' medians are weighted by the heat that each mode carries, and that of the free path needn't be the product of the other two. These medians follow whichever modes still carry the heat, so more scattering can raise them.", "Branches are counted from the lowest at each wavevector.", "The phonons' mesh has 3,150 wavevectors, and a listed mode's share of the heat is that of all its equivalent wavevectors together. The modes nearest Γ also stand for the longer waves that the mesh misses, so their shares, and those of the lowest frequencies, depend on the mesh. The four-phonon rates are sampled at random, so the lifetime and share of a mode that is scattered mostly that way can be far off.", "Tunnelling between branches is in the conductivity, and is left out of the shares of the heat and of the medians.", "The grains' walls are taken to scatter every phonon. The values by axis within one grain have the bulk crystal's tunnelling.", "Wavevectors q are in the reciprocal axes of the conventional cell.", "The remaining notes are on the crystal's structure and ground state.", "The gap in r²SCAN is typically 20 to 30% too narrow, by our tests."], "caution": "Some of these results are doubtful; see the notes after them.", "values": {"conductivity_W_per_m_K": 9.7, "conductivity_by_axis_W_per_m_K": {"a": 11, "b": 11, "c": 7.7}, "isotopically_pure_conductivity_W_per_m_K": 9.8, "conductivity_in_100_nm_grains_W_per_m_K": 7.8, "conductivity_by_axis_within_one_100_nm_grain_W_per_m_K": {"a": 8.5, "b": 8.5, "c": 6.4}, "frequency_below_which_heat_is_carried_in_100_nm_grains_cm-1": {"50%": 124, "90%": 306}, "percent_of_heat_by_the_lowest_three_branches_in_100_nm_grains": 84, "lattice_thermal_diffusivity_mm2_per_s": 3.2, "isochoric_heat_capacity_MJ_per_m3_K": 2.98, "heat_carriers": {"median_free_path_nm": 14, "median_speed_km_per_s": 4.1, "median_lifetime_ps": 2.9, "percent_of_heat_capacity_that_carries_half_the_heat": 3.0}, "frequency_below_which_heat_is_carried_cm-1": {"50%": 106, "90%": 281}, "percent_of_heat_by_frequency_cm-1": {"0 to 50": 16, "50 to 100": 29, "100 to 150": 23, "150 to 200": 12, "200 to 250": 6, "250 to 300": 5, "300 to 350": 2, "350 to 400": 1, "400 to 450": 2, "over 450": 4}, "percent_of_heat_by_branch": {"1": 30, "2": 36, "3": 21, "4": 4, "5": 2, "6": 1, "7 to 15": 6}, "modes_that_carry_the_most_heat": [{"branch": 1, "at": "q = (1/15, 0, 1/7)", "equivalent_wavevectors": 8, "frequency_cm-1": 31, "speed_km_per_s": 4.5, "lifetime_ps": 39, "percent_of_heat": 2.6}, {"branch": 2, "at": "q = (1/15, 0, 0)", "equivalent_wavevectors": 4, "frequency_cm-1": 29, "speed_km_per_s": 4.7, "lifetime_ps": 52, "percent_of_heat": 2.4}, {"branch": 3, "at": "q = (1/15, 0, 1/7)", "equivalent_wavevectors": 8, "frequency_cm-1": 59, "speed_km_per_s": 8.2, "lifetime_ps": 9.1, "percent_of_heat": 2.0}, {"branch": 3, "at": "q = (1/15, 0, 0)", "equivalent_wavevectors": 4, "frequency_cm-1": 39, "speed_km_per_s": 6.4, "lifetime_ps": 19, "percent_of_heat": 1.6}, {"branch": 2, "at": "q = (1/15, 0, 1/7)", "equivalent_wavevectors": 8, "frequency_cm-1": 32, "speed_km_per_s": 4.0, "lifetime_ps": 28, "percent_of_heat": 1.5}, {"branch": 2, "at": "q = (1/15, 1/15, 1/7)", "equivalent_wavevectors": 8, "frequency_cm-1": 44, "speed_km_per_s": 5.0, "lifetime_ps": 16, "percent_of_heat": 1.2}, {"branch": 3, "at": "q = (1/15, 1/15, 1/7)", "equivalent_wavevectors": 8, "frequency_cm-1": 72, "speed_km_per_s": 7.0, "lifetime_ps": 7.2, "percent_of_heat": 1.1}, {"branch": 2, "at": "q = (2/15, 1/15, 1/7)", "equivalent_wavevectors": 16, "frequency_cm-1": 57, "speed_km_per_s": 4.5, "lifetime_ps": 9.8, "percent_of_heat": 1.0}], "heat_capacity_weighted_anharmonic_linewidth_percent_of_frequency": 5.4, "that_linewidth_without_four_phonon_scattering_percent": 2.1, "cubic_forces_at_classical_thermal_displacements_percent_of_harmonic": 24, "four_phonon_percent_of_heat_carrying_phonons_scattering": 24, "tunnelling_percent_of_conductivity": 5}, "structure": {"cell": {"a": 3.656, "c": 8.705}, "sites": [["Li", "4d", 0, 0.5, 0.25], ["C", "2a", 0, 0, 0], ["N", "4e", 0, 0, 0.141]], "relaxed_in": "r²SCAN", "starting_structure": "a measured one from the Crystallography Open Database"}, "ground_state": {"method": "r²SCAN", "program": "dft", "energy_above_hull_meV_per_atom": 0, "magnetic_order": "none"}, "notes_on_the_results": {"notes": ["The isotopes' scattering is by Tamura's formula, with each atom's density of modes from our own sum over 66,666 wavevectors, in place of phono3py's widths.", "The four-phonon rates are our own sum of the golden rule. Beside the quartic constants, their amplitude has the cubic ones in second order, which cancel much of the quartic term where stiff bonds swing. Here four-phonon scattering still gives much of the mean linewidth. Small errors in the fitted constants can spoil that cancellation, so the linewidth may be too high, and the conductivity too low.", "Resonances, which the three-phonon rates already count, are subtracted from the four-phonon ones, and a rate that then falls below zero is set to zero.", "The conductivity would be 40% higher without four-phonon scattering, and 6% lower in the relaxation-time approximation.", "Our own correction for the longest sound waves, which phono3py's mesh samples poorly, gives 6% of the conductivity.", "Tunnelling isn't calculated again for the mean values without four-phonon scattering, with one isotope of each element and in grains, but is held at 0.50 W/(m K).", "By the fitted force constants, the lowest optical mode at Γ is 290 cm⁻¹, moving the atoms mostly perpendicular to c, with 97% of its kinetic energy on N; and the lowest mode of the waves that double the cell, at the zone-boundary point q = (0, 0, 1), is 58 cm⁻¹, moving the atoms mostly perpendicular to c, with 69% of its kinetic energy on N and 31% on Li.", "At 600 K its phonons are strongly damped. Heat then also shifts their frequencies, which is left out, and can change the value by a third or more.", "A separate calculation of its harmonic spectrum, by frozen waves, found no imaginary mode at its own wavevectors.", "The remaining notes are on the crystal's structure and ground state.", "Learned potentials relaxed some other structures of this formula and put them higher, and DFT didn't calculate them, so one may still be lower."]}, "run_times": {"this_property": ["Drawing of randomly displaced supercells: 1 s on 4 vCPUs (AMD EPYC).", "r²SCAN single point, 106 runs: from 5 s (20 atoms, 12 k-points) to 14 s (30 atoms, 24 k-points) on 4 vCPUs (AMD EPYC), summing to 14 min.", "r²SCAN DFPT permittivity and Born charges with their ground state (5 atoms, 147 k-points, further k-points of its own for the field's response): 6 s on 4 vCPUs (AMD EPYC).", "phono3py and our own script, phonon Boltzmann transport with three-phonon scattering and randomly sampled four-phonon processes, after a fit of force constants to given forces (5 atoms, 3,150 three-phonon q-points): 22 min on 16 vCPUs (AMD EPYC).", "Together these used 6.7 vCPU-hours."]}}